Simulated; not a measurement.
{"formula": "Ti2WCu", "space_group": "Fm-3m", "property": "orbital make-up of the electronic states", "method": {"name": "r²SCAN, with Löwdin's projections of the states", "program": "our DFT code", "known_error": "In our tests on 61 crystals, our DFT code and VASP agreed within 0.05 eV on a centre and 1 point on a share nine times in ten, but another choice of orbitals often changes a share by 10 to 60% of itself, and typically moves a centre by 0.1 eV, or by 0.3 for an early metal's d and 0.7 for a metal's p."}, "notes": ["Our DFT code projects the states on free atoms' orbitals, made orthogonal by Löwdin's method, and our own script averages over energy, so counts and shares are approximate.", "A shell's centre is the mean energy of the middle 80% of its filled states, over all its element's atoms, and its marks are the means around their 10% and 90% points. Its count includes its share of the bonds, so a formally empty shell has one too.", "Energies are from the Fermi level, and states are counted down to −12 eV, or −17 for Ti 3d and W 5d. A shell may have gaps between its marks, so its centre is a mean and needn't be a level. Weight in a distant band can pull a mark far out, and the centre too.", "Densities of states are of both spins, and are converged to about 5%, except beside narrow peaks and in dips. Those at the Fermi level are averaged over about 0.1 eV, so beside a steep edge they take in its tail.", "The rest of the states lies in shells that aren't named, such as most elements' outer s, or in no orbital, as between the atoms. Most metals' empty p shells aren't projected on, so their neighbours' counts and shares take in part of that weight.", "These states are calculated without spin–orbit coupling, which would split W 5d."], "structure": {"cell": {"a": 6.21}, "sites": [["Ti", "8c", 0.25, 0.25, 0.25], ["W", "4a", 0, 0, 0], ["Cu", "4b", 0.5, 0.5, 0.5]], "relaxed_in": "r²SCAN", "starting_structure": "a calculated one from the Alexandria database"}, "values": {"filled_shells": {"Ti 3d": {"electrons_per_atom": 2.9, "centre_eV": -1.82, "lower_mark_eV": -4.0, "upper_mark_eV": -0.4}, "W 5d": {"electrons_per_atom": 5.4, "centre_eV": -1.72, "lower_mark_eV": -4.0, "upper_mark_eV": -0.8}, "Cu 3d": {"electrons_per_atom": 9.6, "centre_eV": -3.57, "lower_mark_eV": -4.1, "upper_mark_eV": -2.3}}, "states_at_the_fermi_level_per_eV_per_atom": 0.72, "mean_states_per_eV_per_atom_in_ranges_from_the_fermi_level": {"−1.5 to 0 eV": 1.18, "−0.3 to 0 eV": 0.56, "0 to 0.3 eV": 0.98, "0 to 1.5 eV": 0.93}, "shares_at_the_fermi_level_percent": {"Ti 3d": 58, "W 5d": 14, "Cu 3d": 6, "the rest": 22}, "states_at_the_fermi_level_per_eV_per_atom_of_its_element": {"Ti 3d": 0.85, "W 5d": 0.4, "Cu 3d": 0.18}}, "ground_state": {"method": "r²SCAN", "program": "our DFT code", "energy_above_hull_meV_per_atom": 102, "magnetic_order": "none"}, "notes_on_the_results": {"notes": ["Within 1.5 eV of the Fermi level the density of states, per eV and atom and averaged over about 0.1 eV, is highest (2.20) at −1.15 eV. It stays above half of that from −1.68 to −0.93 eV, which reaches beyond those 1.5 eV. Within 1.5 eV of the Fermi level it is lowest (0.28) at +1.00 eV."]}, "run_times": {"this_property": ["Our DFT code, r²SCAN single point with density of states (4 atoms, 10×10×10 k-mesh, 18×18×18 k-mesh for the density of states): 25 s on 4 vCPUs (Intel Xeon)."]}}